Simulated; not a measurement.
{"formula": "BaSrMgF6", "space_group": "P-31c", "property": "Bader charges", "method": {"name": "r²SCAN, with Bader's analysis of the density", "program": "our DFT code", "known_error": "In our tests on over 100 crystals, our DFT code's and VASP's mean charges of an element differed by 0.01 e in the median, and by about 0.3 e at most, in perchlorates, where our DFT code's match a calculation with all the electrons."}, "notes": ["A Bader charge is not an oxidation state: in a salt it's usually smaller, and in an alloy it also counts how the atoms share the space.", "Our own script averages the atoms' charges, and gives any maximum of the density on a bond between two like atoms of a non-metal or metalloid to those atoms.", "The remaining notes are on the crystal's structure and ground state.", "The gap of a halide in r²SCAN is typically 25 to 35% too narrow, by our tests."], "values": {"mean_charges_e": {"Ba": 1.75, "Sr": 1.71, "Mg": 1.79, "F": -0.87}, "mean_basin_volumes_Å3": {"Ba": 26.6, "Sr": 17.5, "Mg": 4.5, "F": 17.9}}, "structure": {"cell": {"a": 5.895, "c": 10.508}, "sites": [["Ba", "2b", 0, 0, 0], ["Sr", "2c", "1/3", "2/3", 0.25], ["Mg", "2d", "2/3", "1/3", 0.25], ["F", "12i", 0.0504, 0.3857, 0.6436]], "relaxed_in": "r²SCAN", "starting_structure": "a calculated one from the Alexandria database"}, "ground_state": {"method": "r²SCAN", "program": "our DFT code", "energy_above_hull_meV_per_atom": 112, "magnetic_order": "none"}, "run_times": {"this_property": ["Our DFT code, r²SCAN single point with Bader charges (18 atoms, 150 k-points): 21 s on 4 vCPUs (AMD EPYC)."]}}